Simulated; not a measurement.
{"formula": "C32H22CuF2N6S4", "space_group": "C2/m", "property": "orbital make-up of the electronic states", "method": {"name": "r²SCAN+rVV10, with Löwdin's projections of the states", "program": "our DFT code", "known_error": "In our tests on 61 crystals, our DFT code and VASP agreed within 0.05 eV on a centre and 1 point on a share nine times in ten, but another choice of orbitals often changes a share by 10 to 60% of itself, and typically moves a centre by 0.1 eV, or by 0.3 for an early metal's d and 0.7 for a metal's p."}, "notes": ["Our DFT code projects the states on free atoms' orbitals, made orthogonal by Löwdin's method, and our own script averages over energy, so counts and shares are approximate.", "A shell's centre is the mean energy of the middle 80% of its filled states, over all its element's atoms, and its marks are the means around their 10% and 90% points. Its count includes its share of the bonds, so a formally empty shell has one too.", "Energies are from the valence-band top, and states are counted down to −12 eV. A shell may have gaps between its marks, so its centre is a mean and needn't be a level. Weight in a distant band can pull a mark far out, and the centre too.", "The shares of the highest filled and the lowest empty state are means over any states that are degenerate with them. Those within 0.3 eV can differ, since a flatter band nearby can outweigh that state.", "The rest of the states lies in shells that aren't named, such as most elements' outer s, or in no orbital, as between the atoms. Most metals' empty p shells aren't projected on, so their neighbours' counts and shares take in part of that weight.", "The remaining notes are on the crystal's structure and ground state.", "Without a U, the gap in r²SCAN+rVV10 of a compound with moments on an open d shell can be several times too narrow.", "r²SCAN+rVV10 can choose the wrong magnetic order, or give one to a crystal that really has none."], "caution": "Some of these results are doubtful; see the notes after them.", "structure": {"cell": {"a": 13.504, "b": 12.149, "c": 10.107, "beta": 106.94}, "sites": [["Cu", "2a", 0, 0, 0], ["C", "4i", 0.2161, 0, 0.3463], ["C", "4i", 0.2491, 0, 0.2166], ["C", "4i", 0.309, 0, 0.9784], ["C", "4i", 0.4808, 0, 0.6939], ["C", "8j", 0.0679, 0.0569, 0.7395], ["C", "8j", 0.0631, 0.4012, 0.3637], ["C", "8j", 0.1075, 0.1141, 0.6449], ["C", "8j", 0.1504, 0.4034, 0.4758], ["C", "8j", 0.2043, 0.4, 0.9635], ["C", "8j", 0.2348, 0.4008, 0.8436], ["N", "4i", 0.3077, 0, 0.4711], ["N", "8j", 0.1408, 0.1615, 0.5676], ["H", "4i", 0.4521, 0, 0.2162], ["H", "8j", 0.0314, 0.3223, 0.3218], ["H", "8j", 0.1707, 0.0727, 0.353], ["H", "8j", 0.188, 0.3296, 0.5251], ["H", "8j", 0.1907, 0.3238, 1.0112], ["H", "8j", 0.247, 0.3234, 0.7971], ["S", "8j", 0.024, 0.1336, 0.8548], ["F", "4i", 0.3363, 0, 0.8603]], "relaxed_in": "r²SCAN+rVV10", "starting_structure": "a measured one from the Crystallography Open Database"}, "values": {"filled_shells": {"Cu 3d": {"electrons_per_atom": 9.5, "centre_eV": -2.89, "lower_mark_eV": -4.4, "upper_mark_eV": -1.7}, "C 2p": {"electrons_per_atom": 2.5, "centre_eV": -6.14, "lower_mark_eV": -9.8, "upper_mark_eV": -2.8}, "N 2p": {"electrons_per_atom": 3.2, "centre_eV": -5.16, "lower_mark_eV": -8.4, "upper_mark_eV": -3.3}, "H 1s": {"electrons_per_atom": 0.6, "centre_eV": -7.08, "lower_mark_eV": -9.7, "upper_mark_eV": -4.8}, "S 3p": {"electrons_per_atom": 4.4, "centre_eV": -2.98, "lower_mark_eV": -6.4, "upper_mark_eV": -0.5}, "F 2p": {"electrons_per_atom": 5.1, "centre_eV": -7.17, "lower_mark_eV": -10.2, "upper_mark_eV": -4.4}}, "shares_within_0.3_eV_of_the_valence_band_top_percent": {"S 3p": 66, "Cu 3d": 12, "C 2p": 12, "N 2p": 6, "the rest": 3}, "shares_within_0.3_eV_of_the_conduction_band_bottom_percent": {"S 3p": 49, "Cu 3d": 33, "C 2p": 6, "N 2p": 5, "the rest": 6}, "shares_of_the_highest_filled_state_percent": {"S 3p": 66, "Cu 3d": 21, "N 2p": 4, "C 2p": 4, "the rest": 5}, "shares_of_the_lowest_empty_state_percent": {"S 3p": 48, "Cu 3d": 33, "C 2p": 7, "N 2p": 5, "H 1s": 1, "the rest": 6}, "other_spins_edge_below_the_valence_band_top_eV": 0.16, "other_spins_edge_above_the_conduction_band_bottom_eV": 0.54, "top_and_bottom_have_opposite_spins": true}, "ground_state": {"method": "r²SCAN+rVV10", "program": "our DFT code", "energy_above_hull_meV_per_atom": 310, "magnetic_order": "ferromagnetic", "kind_of_order_is_decided_in_this_method": false}, "notes_on_the_results": {"notes": ["What a shell has below the lowest energy that is counted, as in the 2s bands of N, O and F, is left out, so its count can be short. That limit may run through a band here, so the marks and centres of F 2p may depend on it.", "The remaining notes are on the crystal's structure and ground state.", "The magnetic order is undecided, since the lowest states are too close to rank with confidence. The spins lie 9.1 Å or more apart and hardly couple, so they would be paramagnetic at all but the lowest temperatures."]}, "run_times": {"this_property": ["Our DFT code, r²SCAN+rVV10 single point with density of states (67 atoms, 48 k-points, 294-point k-mesh for the density of states, spin-polarised): 12 min on 16 vCPUs (Intel Xeon)."]}}